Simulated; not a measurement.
{"formula": "Zr4WZn3", "space_group": "P4/mmm", "property": "relaxed structure and formation energy", "method": {"name": "r²SCAN", "program": "dft", "known_error": "On alloys and other crystals with few anions or none in our tests, it missed measured formation enthalpies by 0.05 eV per atom and volumes by 1.5% on average. Its competing phases and elements may have used any of our builds. Put on one zero, their energies agreed within 0.13 meV per atom in nine of ten, but about one magnetic run in fifty ended in another state."}, "notes": ["A learned potential took the relaxation's first steps, and DFT finished it. No distortion of lower symmetry was looked for, except any that an order of spins or orbitals brings, so the crystal may be unstable against one.", "The values with spin–orbit coupling rest on a further run, with no atom moved. All the others leave it out.", "The hull is built from a list of measured and predicted phases of these elements, in the same method. Most of those were relaxed by a learned potential and then loosely by DFT, which in a few left the potential's cell as it was.", "In our tests the cohesive energies of 22 transition metals missed by 0.4 eV per atom on average, and a compound carries its elements' errors in proportion.", "The states at the Fermi level are averaged over about 0.1 eV.", "A label such as Zr1 counts that element's sites, in the structure's order.", "The formation energy is relative to ω-Zr (lower in r²SCAN than its usual form), bcc W and hcp Zn.", "Our list of phases has no other structure of this formula, so none was compared."], "structure": {"cell": {"a": 3.37, "c": 13.103}, "sites": [["Zr", "2g", 0, 0, 0.1214], ["Zr", "2g", 0, 0, 0.3747], ["W", "1c", 0.5, 0.5, 0], ["Zn", "1d", 0.5, 0.5, 0.5], ["Zn", "2h", 0.5, 0.5, 0.2503]], "relaxed_in": "r²SCAN", "before_relaxation": {"source": "a calculated one from the Alexandria database", "space_group": "P4/mmm", "cell": {"a": 3.385, "c": 13.183}, "sites": [["Zr", "2g", 0, 0, 0.1217], ["Zr", "2g", 0, 0, 0.3746], ["W", "1c", 0.5, 0.5, 0], ["Zn", "1d", 0.5, 0.5, 0.5], ["Zn", "2h", 0.5, 0.5, 0.2503]]}}, "values": {"formation_energy_eV_per_atom": -0.206, "energy_above_hull_meV_per_atom": 61, "cohesive_energy_eV_per_atom": 4.6, "band_gap_eV": 0.0, "states_at_fermi_level_per_eV_per_atom": 0.59, "unenhanced_sommerfeld_coefficient_mJ_per_K2_per_mol_of_atoms": 1.4, "density_g_per_cm3": 8.31, "volume_Å3_per_atom": 18.6, "magnetic_order": "none", "formation_energy_with_spin_orbit_eV_per_atom": -0.2, "band_gap_with_spin_orbit_eV": 0.0, "states_at_fermi_level_with_spin_orbit_per_eV_per_atom": 0.59, "dimensions_of_bonding": 3, "is_polar": false, "nearest_neighbours_Å": {"Zr–W": 2.87, "Zr–Zn": 2.89}, "neighbours": {"Zr1": "4 W at 2.87 Å, 4 Zn at 2.92 Å and 6 Zr (1 at 3.18, 1 at 3.32 and 4 at 3.37 Å)", "Zr2": "8 Zn at 2.89 Å and 6 Zr (1 at 3.28, 1 at 3.32 and 4 at 3.37 Å)", "W": "8 Zr at 2.87 Å, 2 Zn at 3.28 Å and 4 W at 3.37 Å", "Zn1": "8 Zr at 2.89 Å and 2 Zn at 3.27 Å", "Zn2": "8 Zr (4 at 2.89 and 4 at 2.92 Å), 1 Zn at 3.27 Å and 1 W at 3.28 Å"}, "lowest_mixture_of_other_formulas": [{"formula": "ZrZn", "space_group": "Pm-3m", "share_of_atoms": 0.75, "formation_energy_eV_per_atom": -0.322, "structure_is_from": "the Materials Project"}, {"formula": "ZrW2", "space_group": "Fd-3m", "share_of_atoms": 0.188, "formation_energy_eV_per_atom": -0.135, "structure_is_from": "the Materials Project"}, {"formula": "Zr", "share_of_atoms": 0.062}], "energy_above_that_mixture_meV_per_atom": 61}, "notes_on_the_results": {"notes": ["No lower state came from starting with parallel or opposed spins."]}, "run_times": {"relaxation_and_ground_state": ["The learned potential PET-MAD, first guess at the structure, which DFT may not use (8 atoms): 8 s on 4 vCPUs (AMD EPYC).", "r²SCAN single point, 9 runs: from 8 s (8 atoms, 256 k-points, light settings) to 27 s (16 atoms, 128 k-points, spin-polarised, light settings) on 4 vCPUs (AMD EPYC), summing to 2.7 min.", "r²SCAN single point (16 atoms, 128 k-points, spin-polarised, light settings): 13 s on 16 vCPUs (AMD EPYC).", "r²SCAN relaxation (8 atoms, 256 k-points, 6 steps): 18 s on 4 vCPUs (AMD EPYC).", "r²SCAN relaxation (8 atoms, 576 k-points, 4 steps): 12 s on 16 vCPUs (AMD EPYC).", "r²SCAN single point with band energies (8 atoms, 288 k-points, bands at 162 k-points): 27 s on 4 vCPUs (AMD EPYC).", "r²SCAN single point with density of states (8 atoms, 144 k-points, 1,152-point k-mesh for the density of states): 16 s on 4 vCPUs (AMD EPYC).", "r²SCAN+SOC single point with density of states (8 atoms, 144 k-points, 1,152-point k-mesh for the density of states): 15 s on 16 vCPUs (AMD EPYC).", "Together these used 26 vCPU-minutes."]}}